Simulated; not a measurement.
{"formula": "Y2Co3Ge", "space_group": "R-3m", "property": "magnetic ordering temperature, exchange couplings and magnons", "method": {"name": "r²SCAN linear response, with a classical Monte Carlo", "program": "The DFT code and UppASD 6.0.2"}, "notes": ["The spins are turned slightly, with all the electrons free to relax, and the energy is mapped on E = −Σ J e·e over pairs of unit vectors, so a positive J favours parallel spins.", "The response is on a k-mesh of 1,024 points, with 72 empty bands and a smearing of 0.1 eV.", "The model leaves out anisotropy, which can hold a collinear order against a small gain.", "The Curie–Weiss temperature is much rougher than an ordering temperature, and can have the wrong sign where couplings compete.", "A coupling's neighbours are the number of such pairs that an atom of its first site has, on average.", "The remaining notes are on the crystal's structure and ground state.", "r²SCAN puts the magnetic metals Cr, Fe and Co too low in energy beside many of their compounds, so one that has been made can seem unstable, most of all where that element is among its competing phases.", "r²SCAN can give a metal moments that are too large, or that the real one lacks, and can choose the wrong order."], "caution": "Some of these results are doubtful; see the notes after them.", "structure": {"cell": {"a": 5.107, "c": 13.208}, "sites": [["Y", "6c", 0, 0, 0.3822], ["Co", "9d", 0.5, 0, 0.5], ["Ge", "3a", 0, 0, 0]], "relaxed_in": "r²SCAN", "starting_structure": "a calculated one from the Open Quantum Materials Database"}, "values": {"curie_temperature_K": null, "mean_field_temperature_K": null, "curie_weiss_temperature_K": 1130, "model_keeps_the_order": false, "magnon_bandwidth_meV": null, "mean_spins_with_what_they_induce_μB": {"Co": 1.24}, "chief_couplings": [{"pair": "Co–Co", "distance_Å": 2.55, "neighbours": 4, "J_meV": 65.7}, {"pair": "Co–Co", "distance_Å": 4.64, "neighbours": 4, "J_meV": -2.5}, {"pair": "Co–Co", "distance_Å": 5.11, "neighbours": 4, "J_meV": 4.3}, {"pair": "Co–Co", "distance_Å": 5.11, "neighbours": 2, "J_meV": -0.1}, {"pair": "Co–Co", "distance_Å": 5.3, "neighbours": 2, "J_meV": 16.1}, {"pair": "Co–Co", "distance_Å": 5.3, "neighbours": 4, "J_meV": -2.5}, {"pair": "Co–Co", "distance_Å": 6.76, "neighbours": 8, "J_meV": 1.1}]}, "ground_state": {"method": "r²SCAN", "program": "dft", "energy_above_hull_meV_per_atom": 166, "magnetic_order": "ferromagnetic"}, "notes_on_the_results": {"notes": ["In this calculation it is a metal. The moment on Y (0.23 μB) counts as induced, and not as a spin.", "All of one atom's couplings add up to: Co +293 meV. The model fades them out between 7 and 14 Å, and each sum is of the faded ones, though the chief couplings are given whole.", "Cooled in UppASD, the model ends in another collinear order, 3.9 meV per spin below this order. That gain is 2.6% of the cooled state's energy. In that state the Co–Co pairs at 4.64 Å that are parallel in this order have a mean cosine of −1.00, and the Co–Co pairs at 5.30 Å that are parallel in this order have a mean cosine of −1.00.", "In a classical Monte Carlo (UppASD) the cooled state orders at 697 K, against 1160 K in mean field. Since that state isn't the collinear order that was calculated, neither of its temperatures is given as a value. Couplings from small turns may not hold so far from the calculated order, so they suggest only that turning some spins would lower it."]}, "run_times": {"this_property": ["r²SCAN single point (6 atoms, 162 k-points, spin-polarised, light settings): 9 s on 4 vCPUs (Intel Xeon).", "r²SCAN single point with exchange couplings (6 atoms, 1,024 k-points, spin-polarised): 18 min on 16 vCPUs (Intel Xeon).", "UppASD, classical Heisenberg Monte Carlo temperature scan with the model's ground state (3 spins and 537 couplings per cell, supercells of some thousands of spins): 24 s on 16 vCPUs (Intel Xeon).", "Together these used 4.8 vCPU-hours."]}}